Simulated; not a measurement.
{"formula": "N2BrCl", "space_group": "C2/c", "property": "effective masses", "method": {"name": "r²SCAN+rVV10 without spin–orbit coupling or phonons, as the bare bands' conductivity masses, averaged over each edge's carriers at 300 K", "program": "The DFT code and BoltzTraP2 26.3.1"}, "notes": ["A carrier's mass is the harmonic mean over directions.", "The distance to the next band is the least at one k-point, among the states within 0.1 eV of the edge.", "Values are capped at 50 mₑ. A heavier mass is only rough, and the interpolation's noise can make it far too light.", "Coordinates of k are in the reciprocal axes of the conventional cell.", "The remaining notes are on the crystal's structure and ground state.", "The gap of a halide in r²SCAN+rVV10 is typically 25 to 35% too narrow, by our tests."], "caution": "Some of these results are doubtful; see the notes after them.", "values": {"electron_mass_mₑ": 9.7, "electron_masses_by_direction_mₑ": {"along [101]": 4.0, "along b": 29, "at 27° from a": 40}, "electron_density_of_states_mass_mₑ": 15, "effective_density_of_conduction_states_at_300_K_per_cm3": 1.5e+21, "conduction_bottom_at": "near k = (0.53, 0.08, −0.25)", "distance_to_the_next_conduction_band_eV": 0.01, "hole_mass_mₑ": 1.8, "hole_masses_by_direction_mₑ": {"at 22° from [101]": 0.92, "at 8° from [10−1]": 1.7, "along b": "over 50"}, "hole_density_of_states_mass_mₑ": 3.3, "effective_density_of_valence_states_at_300_K_per_cm3": 1.5e+20, "valence_top_at": "Γ", "distance_to_the_next_valence_band_eV": 0.73}, "structure": {"cell": {"a": 3.885, "b": 15.93, "c": 6.636, "beta": 95.38}, "sites": [["N", "8f", 0.1068, 0.0465, 0.8099], ["Br", "4c", 0.25, 0.25, 0], ["Cl", "4e", 0, 0.6539, 0.25]], "relaxed_in": "r²SCAN+rVV10", "starting_structure": "a calculated one from the Alexandria database"}, "ground_state": {"method": "r²SCAN+rVV10", "program": "dft", "energy_above_hull_meV_per_atom": 18, "magnetic_order": "none"}, "notes_on_the_results": {"notes": ["Holes, whose edge lies at Γ: 0.92 mₑ at 22° from [101], 1.70 at 8° from [10−1] and 1400 along b, with a harmonic mean of 1.79. Their density-of-states mass, with all bands and valleys, is 3.29 mₑ. At the edge's own wavevector, the next band lies 0.89 eV lower. Among the states within 0.1 eV of the edge, that vertical distance falls to about 0.73 eV."], "on_the_method": {"known_error": "We have no test on bands as narrow as its electrons', whose masses depend strongly on the functional, and whose real carriers often hop as small polarons, while in our tests the holes' masses of nine semiconductors were 13% off HSE06's."}}, "run_times": {"this_property": ["r²SCAN+rVV10 single point with band energies, 5 runs (8 atoms, 48 k-points): from 6 s (bands at 124 k-points) to 27 s (bands at 320 k-points) on 16 vCPUs (Intel Xeon), summing to 56 s.", "r²SCAN+rVV10 single point with band energies (8 atoms, 48 k-points, bands at 2 k-points): 3 s on 4 vCPUs (AMD EPYC).", "BoltzTraP2, band interpolation and Boltzmann transport (8 atoms, 3 bands, 656 irreducible k-points): 7 s on 4 vCPUs (AMD EPYC).", "Together these used 16 vCPU-minutes."]}}